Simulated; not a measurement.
{"formula": "ZrIr3B2", "space_group": "P6/mmm", "property": "Mössbauer parameters", "of": {"nucleus": "193Ir"}, "method": {"name": "r²SCAN", "program": "dft", "known_error": "These runs use's own PAW data, which differ from the ground state's."}, "notes": ["Spin–orbit coupling is left out, which can move the gradients at and beside Ir. In our tests it moved some heavy elements' by next to nothing, and Bi's in Bi₂Se₃ by over half."], "caution": "The crystal's structure or ground state is in some doubt; see the notes after the results.", "structure": {"cell": {"a": 5.425, "c": 3.041}, "sites": [["Zr", "1a", 0, 0, 0], ["Ir", "3g", 0.5, 0, 0.5], ["B", "2c", "1/3", "2/3", 0]], "relaxed_in": "r²SCAN", "starting_structure": "a calculated one from the Alexandria database"}, "values": {"sites": {"Ir": {"isomer_shift_mm_per_s": 0.01, "quadrupole_splitting_mm_per_s": 1.76, "Vzz_1e21_V_per_m2": 11.0, "asymmetry": 0.48, "Vzz_axis": "along c"}}}, "ground_state": {"method": "r²SCAN", "program": "dft", "energy_above_hull_meV_per_atom": 63, "magnetic_order": "none"}, "notes_on_the_results": {"notes": ["The parameters are for atoms at rest. Velocities are for the γ ray of 73 keV. The splitting has the sign of eQVzz, for the ground level's tabulated quadrupole moment Q of +751 mb (Stone, IAEA, INDC(NDS)-0833, 2021).", "By Löwdin's projections in the DFT code, Ir's d orbitals hold 7.86 electrons, and dxy + dx²−y² − (dxz + dyz)/2 − dz² is +0.03, with z along the axis of Vzz. These counts move charge from anions to cations, so they compare only between sites with like neighbours, and to about 0.03 electron. A positive imbalance makes Vzz more positive, but uneven p orbitals, which aren't counted, often outweigh it.", "The isomer shift is against Ir metal, from the density at the nucleus by a straight line that is fitted to the measured shifts of 7 sites. So few sites make the known error itself unsure, and five of them are complex ions, which we calculated in salts of our own choice.", "The remaining notes are on the crystal's structure and ground state.", "Another structure of this formula, one built by analogy in space group R-3m, lies 19 meV per atom below the crystal."]}, "run_times": {"this_property": ["r²SCAN single point with electric field gradients (6 atoms, 6,075 k-points): 33 s on 4 vCPUs (Intel Xeon).", "r²SCAN single point with electric field gradients on a coarser k-mesh as a check (6 atoms, 3,024 k-points): 12 s on 4 vCPUs (Intel Xeon).", "r²SCAN single point (6 atoms, 1,296 k-points): 10 s on 4 vCPUs (AMD EPYC).", "Together these used 3.7 vCPU-minutes."]}}